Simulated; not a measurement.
{"formula": "VAl5", "space_group": "P6_322", "property": "Bader charges", "method": {"name": "r²SCAN, with Bader's analysis of the density", "program": "our DFT code", "known_error": "In our tests on over 100 crystals, our DFT code's and VASP's mean charges of an element differed by 0.01 e in the median, and by about 0.3 e at most, in perchlorates, where our DFT code's match a calculation with all the electrons."}, "notes": ["Sites are numbered by element in the order of the structure's list, and are given only where an element's atoms differ by 0.05 e or more.", "A Bader charge is not an oxidation state: in a salt it's usually smaller, and in an alloy it also counts how the atoms share the space.", "Our own script averages the atoms' charges, and gives any maximum of the density on a bond between two like atoms of a non-metal or metalloid to those atoms.", "Electrons between the atoms, as in an electride, count as an atom's unless the density has a maximum there.", "The remaining notes are on the crystal's structure and ground state.", "r²SCAN can give a metal moments that are too large, or that the real one lacks, and can choose the wrong order."], "caution": "The crystal's structure or ground state is in some doubt; see the notes after the results.", "values": {"mean_charges_e": {"V": 0.26, "Al": -0.05}, "charges_of_unlike_sites_e": {"Al1": 0.37, "Al2": 0.07, "Al3": -0.23}, "mean_basin_volumes_Å3": {"V": 14.0, "Al": 15.3}}, "structure": {"cell": {"a": 4.859, "c": 8.862}, "sites": [["V", "2c", "1/3", "2/3", 0.25], ["Al", "2b", 0, 0, 0.25], ["Al", "2d", "1/3", "2/3", 0.75], ["Al", "6g", 0.6616, 0, 0]], "relaxed_in": "r²SCAN", "starting_structure": "a calculated one from the Alexandria database"}, "ground_state": {"method": "r²SCAN", "program": "our DFT code", "energy_above_hull_meV_per_atom": 50, "magnetic_order": "antiferromagnetic"}, "notes_on_the_results": {"notes": ["The remaining notes are on the crystal's structure and ground state.", "In its magnetic order, a distortion strains the crystal by up to 0.7% and shifts atoms by up to 0.02 Å, which is averaged out in the structure that is given."]}, "run_times": {"this_property": ["Our DFT code, r²SCAN single point with Bader charges (24 atoms, 300 k-points, spin-polarised): 82 s on 16 vCPUs (AMD EPYC)."]}}